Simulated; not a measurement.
{"formula": "IrGe2", "space_group": "C2/m", "property": "optical response and colour of a metal", "method": {"name": "r²SCAN", "program": "dft", "known_error": "In our tests on 21 metals, its reflectance near 633 nm missed the measured one by 4 percentage points in the median, but by 19 to 28 in copper, TiN and AuAl₂, and in an earlier test by 38 in VN."}, "notes": ["The spectrum is that of independent particles, without local fields or spin–orbit coupling. The free electrons' damping isn't calculated, but taken as 0.1 eV. The transitions between bands are smeared by 0.1 eV, and their lifetimes, which would smooth peaks and dips, are left out.", "A reflectance is a flat surface's at normal incidence, and the colour is that of its mirror reflection in daylight. They and ε are means over polarisations. The film is free-standing and has that mean ε, and the sunlight is AM1.5G. The sphere is far smaller than the wavelength, and a value for a range is a mean over photon energy. The dip is the lowest clear local minimum from 390 to 750 nm, and its place is only rough.", "The lowest plasmon is taken as the first energy at which ε₁ rises through zero with an ε₂ under 2, or under 5 if that zero is sharp. The strongest peak of energy loss can lie far higher. Over 8 eV ε₁ often grazes zero, so the plasmon can be many eV wide, and another zero could have counted. Its energy hasn't been tested against measurement."], "structure": {"cell": {"a": 8.584, "b": 3.571, "c": 7.456, "beta": 120.45}, "sites": [["Ir", "4i", 0.1552, 0, 0.2022], ["Ge", "4i", 0.1569, 0, 0.5479], ["Ge", "4i", 0.4062, 0, 0.1104]], "relaxed_in": "r²SCAN", "starting_structure": "a calculated one from the Alexandria database"}, "values": {"unscreened_plasma_energy_of_free_electrons_eV": 3.96, "least_unscreened_plasma_energy_over_polarisations_eV": 2.87, "polarisation_of_plasmon_and_onset": "in the direction in which the crystal conducts best", "lowest_plasmon_eV": 20.25, "interband_onset_eV": null, "reflectance_percent": {"450 nm": 49, "550 nm": 46, "633 nm": 46, "650 nm": 45}, "permittivity_at_633_nm": {"ε1": 14, "ε2": 16}, "dip_in_reflectance": {"wavelength_nm": 700, "reflectance_percent": 44}, "interband_ε2": {"0.5 eV": 22, "0.75 eV": 13, "1 eV": 14, "1.25 eV": 15, "1.5 eV": 14, "2 eV": 16, "3 eV": 20, "5 eV": 16}, "colour_CIELAB": {"L*": 74, "a*": 0, "b*": -2, "C*": 2}, "sunlight_absorbed_by_an_opaque_piece_percent": 52, "daylight_through_a_10_nm_film_percent": 24, "width_of_hyperbolic_range_eV": 0.14, "absorption_of_a_small_sphere_in_water_um2_per_um3": {"400 to 700 nm": 8.7, "700 to 1350 nm": 5.0}, "mean_interband_ε2_from_800_to_2500_nm": 15}, "ground_state": {"method": "r²SCAN", "program": "dft", "energy_above_hull_meV_per_atom": 39, "magnetic_order": "none"}, "notes_on_the_results": {"notes": ["The free electrons' plasma energy is 3.96 eV (5.2 along b, 3.4 at 25° from c and 2.9 at 55° from a). The plasmon is given for light polarised in the direction in which the crystal conducts best. That polarisation's ε₁ first rises through zero at 1.25 eV, but with an ε₂ of 16 that is too damped to count as a plasmon. The lowest zero that is sharp, or has little loss, is the plasmon at 20.25 eV.", "Up to 8 eV, the mean ε₂ of the transitions between bands has a local peak of 20 at 2.8 eV. For light polarised in the direction in which the crystal conducts best, the ε₂ of the transitions between bands is already over 1 at 0.3 eV, the lowest energy that is looked at, so no onset is given. A clear window, in which it stays under 1 just above the plasmon, is looked for only where the plasmon lies under 5 eV.", "At 633 nm, depending on the polarisation, the reflectance runs from 43 to 51%, a contrast of 8 points.", "The absorption of a small sphere of it in water has no strong, clear peak between 0.5 and 5 eV, but rises to 30 μm² per μm³ by 5 eV. The sphere's plasmon needs ε₁ near −3.5 and a small ε₂.", "From 0.80 eV to 0.94 eV the crystal is hyperbolic: ε₁ is negative for one polarisation and positive for another, and in both larger in size than ε₂. The loss matters least at 0.88 eV, where ε is −22 + 18i along b and 18 + 16i nearly perpendicular to the bc plane. Its lower end is set by the positive ε₁, and just beyond it ε is 15 + 15i nearly perpendicular to the bc plane. Its upper end is set by the negative ε₁, and just beyond it ε is −16 + 16i along b."]}, "run_times": {"this_property": ["r²SCAN single point with independent-particle optics (6 atoms, 720 k-points, 40 empty bands): 93 min on 4 vCPUs (AMD EPYC)."]}}